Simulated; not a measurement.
{"formula": "Nb2MoO8", "space_group": "P1", "property": "lattice thermal conductivity", "of": {"temperature_K": 300}, "method": {"name": "harmonic phonons by finite displacements in r²SCAN", "program": "Our DFT code for the forces and phonopy 4.13 for the interpolation, with our own scripts for the force constants and sums", "known_error": "In our tests of r²SCAN, 11 of 136 crystals with a measured structure had an imaginary mode, and in 7 crystals whose lowest mode was at 20i to 73i cm⁻¹, VASP's lay within 9 cm⁻¹ of it."}, "notes": ["Wavevectors q are in the reciprocal axes of the conventional cell.", "The remaining notes are on the crystal's structure and ground state.", "The gap in r²SCAN is typically 20 to 30% too narrow, by our tests."], "caution": "Some of these results are doubtful; see the notes after them.", "structure": {"cell": {"a": 3.855, "b": 3.982, "c": 10.274, "alpha": 89.59, "beta": 79.19, "gamma": 89.85}, "sites": [["Nb", "1a", 0, 0, 0], ["Nb", "1a", 0.3686, 0.1323, 0.2625], ["Mo", "1a", 0.2764, 0.1532, 0.6317], ["O", "1a", 0.1059, 0.0658, 0.8135], ["O", "1a", 0.238, 0.5828, 0.6315], ["O", "1a", 0.2877, 0.0742, 0.4492], ["O", "1a", 0.3681, 0.5784, 0.2603], ["O", "1a", 0.4761, 0.0607, 0.0486], ["O", "1a", 0.7226, 0.0939, 0.6315], ["O", "1a", 0.8936, 0.072, 0.2135], ["O", "1a", 0.9983, 0.5542, 0.0014]], "relaxed_in": "r²SCAN", "starting_structure": "a calculated one from the Alexandria database"}, "values": {"conductivity_W_per_m_K": null}, "ground_state": {"method": "r²SCAN", "program": "our DFT code", "energy_above_hull_meV_per_atom": 14, "magnetic_order": "none"}, "notes_on_the_results": {"notes": ["No conductivity was calculated, since the Boltzmann equation needs every phonon to be real.", "There are imaginary modes at 2 of the 8 wavevectors that were calculated. The lowest calculated mode is 62i cm⁻¹ at q = (1/2, 1/2, 1/2). It has 94% of its kinetic energy on O. O moves furthest. So the crystal would distort at 0 K, unless zero-point motion prevents it. Heat can make such a structure stable, which harmonic phonons can't show."]}, "run_times": {"this_property": ["Our DFT code, r²SCAN single point, 298 runs: from 8 s (11 atoms, 192 k-points) to 27 s (22 atoms, 96 k-points) on 16 vCPUs (AMD EPYC), summing to 80 min.", "Our DFT code, r²SCAN DFPT permittivity and Born charges with their ground state (11 atoms, 112 k-points, further k-points of its own for the field's response): 19 s on 16 vCPUs (AMD EPYC).", "phonopy, phonon spectrum and thermal properties from given force constants (11 atoms): 4 s on 4 vCPUs (AMD EPYC).", "phonopy, phonon density of states from given force constants (11 atoms): 2 s on 4 vCPUs (AMD EPYC).", "Together these used 22 vCPU-hours."]}}